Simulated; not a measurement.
{"formula": "Y3Pt2Si4", "space_group": "C2/m", "property": "relaxed structure and formation energy", "method": {"name": "r²SCAN", "program": "dft", "known_error": "On alloys and other crystals with few anions or none in our tests, it missed measured formation enthalpies by 0.05 eV per atom and volumes by 1.5% on average. Its competing phases and elements may have used any of our builds. Put on one zero, their energies agreed within 0.13 meV per atom in nine of ten, but about one magnetic run in fifty ended in another state."}, "notes": ["A learned potential took the relaxation's first steps, and DFT finished it. No distortion of lower symmetry was looked for, except any that an order of spins or orbitals brings, so the crystal may be unstable against one.", "The values with spin–orbit coupling rest on a further run, with no atom moved. All the others leave it out.", "The hull is built from a list of measured and predicted phases of these elements, in the same method. Most of those were relaxed by a learned potential and then loosely by DFT, which in a few left the potential's cell as it was.", "In our tests the cohesive energies of 22 transition metals missed by 0.4 eV per atom on average, and a compound carries its elements' errors in proportion.", "The states at the Fermi level are averaged over about 0.1 eV.", "A label such as Y1 counts that element's sites, in the structure's order.", "The formation energy is relative to hcp Y (ferromagnetic in r²SCAN, unlike the real metal; the moments lower that metal by about 40 meV per Y atom), fcc Pt and diamond Si.", "Our list of phases has no other structure of this formula, so none was compared."], "caution": "Some of these results are doubtful; see the notes after them.", "values": {"formation_energy_eV_per_atom": -1.148, "energy_above_hull_meV_per_atom": 9, "cohesive_energy_eV_per_atom": 5.86, "band_gap_eV": 0.0, "states_at_fermi_level_per_eV_per_atom": 0.4, "unenhanced_sommerfeld_coefficient_mJ_per_K2_per_mol_of_atoms": 0.94, "density_g_per_cm3": 7.2, "volume_Å3_per_atom": 19.72, "magnetic_order": "none", "formation_energy_with_spin_orbit_eV_per_atom": -1.144, "band_gap_with_spin_orbit_eV": 0.0, "states_at_fermi_level_with_spin_orbit_per_eV_per_atom": 0.41, "dimensions_of_bonding": 3, "is_polar": false, "nearest_neighbours_Å": {"Pt–Si": 2.35, "Si–Si": 2.35, "Y–Si": 3.09}, "neighbours": {"Y1": "8 Si (2 at 3.10, 2 at 3.12 and 4 at 3.14 Å) and 4 Pt at 3.11 Å", "Y2": "8 Si at 3.09 to 3.17 Å and 4 Pt (1 at 3.09, 1 at 3.10 and 2 at 3.15 Å)", "Pt": "3 Si (1 at 2.35 and 2 at 2.36 Å) and 6 Y at 3.09 to 3.15 Å", "Si1": "1 Si at 2.35 Å, 2 Pt at 2.36 Å and 6 Y (3 at 3.10, 2 at 3.13 and 1 at 3.15 Å)", "Si2": "1 Pt at 2.35 Å, 2 Si at 2.40 Å and 6 Y at 3.09 to 3.17 Å"}, "lowest_mixture_of_other_formulas": [{"formula": "Y2PtSi3", "space_group": "P6/mmm", "share_of_atoms": 0.667, "formation_energy_eV_per_atom": -1.089, "structure_is_by_analogy": true}, {"formula": "YPtSi", "space_group": "Pmmn", "share_of_atoms": 0.333, "formation_energy_eV_per_atom": -1.292, "structure_is_by_analogy": true}], "energy_above_that_mixture_meV_per_atom": 9}, "structure": {"cell": {"a": 10.804, "b": 4.108, "c": 8.152, "beta": 101.24}, "sites": [["Y", "2a", 0, 0, 0], ["Y", "4i", 0.3343, 0, 0.3344], ["Pt", "4i", 0.3912, 0, 0.7219], ["Si", "4i", 0.0534, 0, 0.3873], ["Si", "4i", 0.2759, 0, 0.9379]], "relaxed_in": "r²SCAN", "before_relaxation": {"source": "a calculated one from the Alexandria database", "space_group": "C2/m", "cell": {"a": 10.347, "b": 4.241, "c": 8.219, "beta": 106.71}, "sites": [["Y", "2a", 0, 0, 0], ["Y", "4i", 0.3644, 0, 0.3088], ["Pt", "4i", 0.348, 0, 0.6858], ["Si", "4i", 0.0948, 0, 0.426], ["Si", "4i", 0.2741, 0, 0.9375]]}}, "notes_on_the_results": {"notes": ["The crystal's relaxation moved far from the starting structure.", "No lower state came from starting with parallel spins."]}, "run_times": {"relaxation_and_ground_state": ["The learned potential PET-MAD, first guess at the structure, which DFT may not use (9 atoms): 10 s on 4 vCPUs (Intel Xeon).", "r²SCAN single point, 2 runs (9 atoms): 15 s (200 k-points, light settings) and 18 s (60 k-points, spin-polarised) on 4 vCPUs (Intel Xeon).", "r²SCAN single point, 3 runs (9 atoms): from 8 s (200 k-points, spin-polarised, light settings) to 11 s (576 k-points) on 16 vCPUs (Intel Xeon), summing to 27 s.", "r²SCAN relaxation, 2 runs (9 atoms): 20 s (225 k-points, 4 steps) and 32 s (240 k-points, 9 steps) on 16 vCPUs (Intel Xeon).", "r²SCAN single point with band energies (9 atoms, 240 k-points, bands at 353 k-points): 17 s on 16 vCPUs (Intel Xeon).", "r²SCAN single point with density of states (9 atoms, 128 k-points, 1,024-point k-mesh for the density of states): 11 s on 16 vCPUs (Intel Xeon).", "r²SCAN+SOC single point with density of states (9 atoms, 128 k-points, 1,024-point k-mesh for the density of states): 59 s on 16 vCPUs (Intel Xeon).", "Together these used 47 vCPU-minutes."]}}